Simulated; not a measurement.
{"step": "Si3H8* → SiH3SiH2SiH2* + H*", "covered_by": "I*, 8 in the cell, or 5.2 a nm²", "face": "NbSi₂(10-12)", "about": "Part of a network of reactions for the thermal atomic layer deposition of NbSi2 on itself. The slab was cut from the crystal at rev-vdW-DF2's lattice (a = 4.810, c = 6.607 Å), and is 7.6 Å thick, with its lowest 52% of atoms held and Si outermost. In rev-vdW-DF2 it had the lowest surface energy, by only 1 to 3%, of 24 endings of 6 low-index faces that aren't polar, each in its smallest cell, at chemical potentials midway between those of the film's equilibria with its two neighbouring solids. In rev-vdW-DF2's tests of this slab with Cl, CO and an adatom, a finer k-mesh than the energies' moved an energy of adsorption by up to 0.006 eV (0.5%), a wider cell (where the site was the same) by 0.01 eV (1.0%), and more held layers by 0.03 eV (2.5%), where the percentages are of those energies' mean size.", "method": "Plane-wave PAW DFT in our DFT code. rev-vdW-DF2 made the structures and vibrations, from starts that learned potentials proposed, and r²SCAN+rVV10, optB88-vdW and RPBE are single points on those structures. optB88-vdW is close kin to rev-vdW-DF2, so their agreement shows little. RPBE has no dispersion, so it binds large fragments too weakly, to the slab and to each other. A star marks what is adsorbed. Energies are electronic, with no zero-point energy unless they say so. PET-MAD ran with D3 dispersion. The slab is Nb27Si60, with its lowest 45 atoms held, in a cell of 1.53 nm² by 27.5 Å, with a dipole correction. Its k-mesh is 2×2 shifted for structures and 3×3 shifted for energies, which are extrapolated from a Gaussian smearing of 0.2 eV. Each energy had a search for lower electronic states. rev-vdW-DF2's also tested for a magnet, and the other methods have spin only where it found one. In a bond or a structure the slab's atoms are marked (s) and the layer's (l), and z is from the slab's highest atom under the layer alone. Atoms count as bonded within 1.22 times the sum of their covalent radii plus 0.1 Å, and hollows of different stacking aren't told apart. Wavenumbers are with the slab held still, so by the reduced mass the stretch of a bond to one of its atoms is too low, by up to about half where that atom is much the lighter. The layer is held still too, so the stretch of a heavy atom's bond to one of its light atoms can be several times too low. The layer's copies are spectators, and whatever the equation names is added to them. Every structure has that same count, which stay whole on the slab but are arranged anew, and its energy is taken against the layer alone, as its own search arranged it, which needn't be the lowest way. What is added can squeeze the spectators into the rest of a small cell, which can cost more than on a wide face at this coverage. Only a metal atom that is added, bare or in a complex, may bond to spectators, and not if one of its ligands is their like. Any other bond to one counts as another species, and so as another step. Whether such a layer would form, or last at a process's temperature, isn't tested here. Each reactant and product is at its lowest found, in a cell of its own with the whole layer. But Si3H8* was sought by landing the free molecule, so a lower form may lie behind a barrier. A path may pass through such a form, and the values still count from the given one.", "the_layer_alone_in_rev-vdW-DF2": {"copies_by_their_bonds": {"I to 1 Nb and 1 Si": 6, "I to 1 Si": 2}}, "search": "The learned potential PET-MAD began 18 scans and 40 guesses with the bonds half made, tried tops in 80 further arrangements of the spectators, and refined the lowest. DFT tried 3 of its lowest paths, and a lower one may exist. Moves between sites, of the spectators too, are taken to be faster than the step.", "known_errors": ["Against 15 barriers of small molecules on Ru, Rh, Ir and NiAl, derived from measurements (three are those of functionals that match molecular beams, one of them RPBE), the mean absolute error was 0.41 eV (46% of the mean size) in rev-vdW-DF2, 0.50 (55%) in r²SCAN+rVV10, 0.35 (39%) in optB88-vdW and 0.16 (18%) in RPBE. On average rev-vdW-DF2 put the 7 from the gas 0.56 eV (77%) too low, the 5 splittings on the surface 0.29 eV (31%) too low and the 3 recombinations 0.28 eV (22%) too high. In rev-vdW-DF2, 29 differences between them of over 0.2 eV (0.87 on average) were 58% off, and 86% had the right sign. So rev-vdW-DF2 missed our pass mark (0.2 eV and 25%, with differences under 50% off and 85% right in sign). RPBE met it. Trends between faces are barely tested. No measured case had a halogen, a precursor or a large ligand, or was on Mo or a silicide.", "That check is of clean faces. Among spectators only two values were checked, water's binding among O on Ru and CO's barrier to burning among O on Rh (with 0.44 of a layer, against the measured 0.5), and the mean absolute error was 0.18 eV (20% of the mean size) in rev-vdW-DF2, 0.33 (37%) in r²SCAN+rVV10, 0.18 (21%) in optB88-vdW and 0.27 (30%) in RPBE. These are too few for a pass.", "A lower arrangement may exist. A fragment that is no step's reactant has seldom had such a start.", "Of 161 random states and tops on covered faces, a search twice as long from another seed found one lower by over 0.1 eV for 29 (18%), by 1.12 eV at most, and only a higher one for 25. It found one for 1 of the 2 that had none.", "In 14 random cases with no spin in the narrower cells, VASP's r²SCAN+rVV10 gave the saddles' heights over their two ends within 0.008 eV of this program's on average (1.0% of their mean size), and 0.04 eV at worst."], "outcome": "On the lowest proposed path DFT found no saddle, and its start relaxed straight to the products. The top is no stationary point: DFT relaxed it with its reacting coordinates held where PET-MAD's path was highest, and with springs on any other bond within the adsorbate that was about to part.", "top_above_the_reactants_eV": {"covered": {"rev-vdW-DF2": 0.09, "r²SCAN+rVV10": 0.06, "optB88-vdW": 0.23, "RPBE": 0.07, "range": "0.17 eV, 151% of their mean size (0.17 eV without RPBE)"}, "clean": {"rev-vdW-DF2": 0.03, "r²SCAN+rVV10": 0.04, "optB88-vdW": 0.05, "RPBE": 0.04}}, "top_above_the_free_molecule_eV": {"covered": {"rev-vdW-DF2": -0.46, "r²SCAN+rVV10": -0.49, "optB88-vdW": -0.46, "RPBE": 0.64, "range": "1.13 eV, 220% of their mean size (0.03 eV without RPBE)", "signs": "differ, but only by RPBE's"}, "clean": {"rev-vdW-DF2": -1.5, "r²SCAN+rVV10": -1.55, "optB88-vdW": -1.07, "RPBE": -0.12}}, "top_above_the_products_eV": {"covered": {"rev-vdW-DF2": 0.7, "r²SCAN+rVV10": 0.71, "optB88-vdW": 0.82, "RPBE": 0.74, "range": "0.12 eV, 16% of their mean size (0.12 eV without RPBE)"}, "clean": {"rev-vdW-DF2": 0.81, "r²SCAN+rVV10": 0.93, "optB88-vdW": 0.96, "RPBE": 0.83}}, "reaction_energy_eV": {"covered": {"rev-vdW-DF2": -0.61, "r²SCAN+rVV10": -0.66, "optB88-vdW": -0.58, "RPBE": -0.67, "range": "0.09 eV, 14% of their mean size (0.08 eV without RPBE)", "signs": "agree"}, "clean": {"rev-vdW-DF2": -0.78, "r²SCAN+rVV10": -0.89, "optB88-vdW": -0.91, "RPBE": -0.79}}, "rates": {"about": "By transition-state theory, at kT/h over the highest in free energy of the top and the two sides, with no tunnelling, diffusion or count of equivalent paths. Where two fragments meet, a constant is per site, and is to be multiplied by both coverages. The adsorbate's atoms vibrate harmonically on a rigid slab, with imaginary modes and those under 50 cm⁻¹ raised to that, which understates the entropy of what is loosely bound. They leave out the layer's own vibrations and the entropy of its arrangements.", "°C": [200, 300, 400], "forward": {"rev-vdW-DF2_zero_point_change_to_the_top_eV": -0.07, "rev-vdW-DF2_prefactor_over_the_top_at_300_°C_per_s": "9.3e+10", "log10_rate_constant_per_s": {"rev-vdW-DF2": [10.7, 10.8, 10.8], "r²SCAN+rVV10": [11.1, 11.1, 11.1], "optB88-vdW": [9.2, 9.5, 9.7], "RPBE": [11.0, 11.0, 11.0], "range": [1.9, 1.6, 1.4], "range_without_RPBE": [1.9, 1.6, 1.4]}}, "backward": {"rev-vdW-DF2_zero_point_change_to_the_top_eV": -0.06, "rev-vdW-DF2_prefactor_over_the_top_at_300_°C_per_s": "3.6e+12", "log10_rate_constant_per_s": {"rev-vdW-DF2": [5.7, 6.9, 7.8], "r²SCAN+rVV10": [5.6, 6.8, 7.7], "optB88-vdW": [4.5, 5.9, 6.9], "RPBE": [5.3, 6.6, 7.5], "range": [1.2, 1.0, 0.9], "range_without_RPBE": [1.2, 1.0, 0.9]}}, "from_the_gas": {"about": "Of an ideal gas that is trapped at every collision, and then either leaves or takes this step, on 15 sites a nm². It assumes a free way to where the path begins, which may be a ready hole in the layer, so the real chance may be orders of magnitude lower.", "collisions_per_site_and_s_at_10_Pa": [8400.0, 7600.0, 7000.0], "log10_chance_per_collision_if_the_way_in_is_free": {"rev-vdW-DF2": [-0.7, -1.4, -2.0], "r²SCAN+rVV10": [-0.5, -1.2, -1.8], "optB88-vdW": [-0.7, -1.4, -2.0], "RPBE": [-12.4, -11.1, -10.2], "range": [11.9, 9.9, 8.4], "range_without_RPBE": [0.2, 0.2, 0.2]}}}, "in_rev-vdW-DF2": {"apart": {"Si3H8*": "it lies clear of the slab", "H*": "H to 1 Si", "SiH3SiH2SiH2*": "Si to 1 Nb and 1 Si; H to 1 Nb"}, "along_the_path": {"top": {"eV_against_the_top_on_the_structures_mesh": 0.0, "parting_Si8–H11_Å": 1.95, "bonded": "Si to 1 Nb and 1 Si; H to 1 Si; H to 1 Nb"}, "after": {"eV_against_the_top_on_the_structures_mesh": -0.02, "parting_Si8–H11_Å": 2.24, "bonded": "Si to 1 Nb and 1 Si; H to 1 Si; H to 1 Nb and 1 Si"}}, "at_the_top": {"bonds_to_the_slab_Å": {"Si8–Si(s)": [2.48], "Si8–Nb(s)": [2.62], "H9–Si(s)": [1.68], "H11–Nb(s)": [1.87]}, "own_bonds_Å": {"Si1–H2": 1.5, "Si1–H3": 1.5, "Si1–H4": 1.49, "Si1–Si5": 2.35, "Si5–H6": 1.49, "Si5–H7": 1.49, "Si5–Si8": 2.36, "Si8–H9": 1.7, "Si8–H10": 1.5}, "bader_charge_e": -0.6, "bader_charges_e": {"Si1": 1.92, "Si5": 1.44, "Si8": 0.92}, "work_function_eV": {"the_layer_alone": 4.75, "with_it": 4.75}, "wavenumbers_cm-1": "47 66 92 99 104 145 157 224 232 354 404 416 438 480 490 532 630 666 707 742 837 869 914 915 1144 1390 1506 2099 2138 2141 2150 2153 2172", "to_the_nearest_spectators_Å": ["H11–I(l) 3.14", "H10–I(l) 3.21", "H6–I(l) 3.30"], "structure_Å": "Si1 0.00 0.00 4.79; H2 -0.23 1.48 4.74; H3 -1.15 -0.68 4.13; H4 0.05 -0.43 6.22; Si5 2.01 -0.55 3.69; H6 2.15 -2.03 3.57; H7 3.15 0.05 4.45; Si8 1.76 0.52 1.61; H9 0.33 -0.40 1.49; H10 1.06 1.80 1.98; H11 3.38 1.29 0.85; Nb(s) 2.77 0.65 -0.80; Si(s) 0.44 -0.60 -0.18; I(l) 4.90 3.86 1.84; I(l) 1.13 4.95 1.37; I(l) 1.94 -5.12 2.42"}}, "notes": ["Si3H8* is bound differently on the clean face (Si to 2 Nb and 1 Si (×2); H to 1 Nb (×4); Si to 1 Si), so the two faces' values are of unlike states.", "In RPBE the reactant lies above the free molecule at this structure, so barriers and rates from that state mean little there."], "doubts": ["The barrier to getting through the layer from the gas has no estimate here, and may be what limits this step.", "Some of these results are doubtful; see the notes after them."], "notes_on_the_results": {"doubts": ["In rev-vdW-DF2 2 of 5 starts of Si3H8* didn't stay as they were. The lowest of those became SiH3SiH2SiH2* + H*, 0.10 eV below the given state, which may be short-lived.", "In rev-vdW-DF2 2 of 5 starts of Si3H8* on the clean face didn't stay as they were. The lowest of those became SiH3SiH2* + SiH2* + H*, 0.49 eV below the given state, which may be short-lived.", "On PET-MAD 33 of 112 starts of Si3H8* on the clean face broke up, so it may split as it lands. Its state is only the lowest that stayed whole.", "In rev-vdW-DF2 2 of 6 starts of SiH3SiH2SiH2* on the clean face didn't stay as they were. The lowest of those became SiH2SiH2* + SiH3*, 0.62 eV below the given state, which may be short-lived.", "The top, with the layer, moves an atom of the slab by about 0.77 Å, so it doesn't simply lie on the face as that was cut."]}, "run_times": ["a search for a fragment's layers with the learned potential PET-MAD (103 atoms): 1,825 s on 16 vCPUs (AMD EPYC).", "anneals by molecular dynamics, and relaxations with a learned potential, and not DFT (95 atoms): 102 s on one shared H100.", "relaxations with a learned potential, and not DFT (95 atoms): 1 s on one shared H100.", "rev-vdW-DF2 relaxation of a slab in our DFT code, 5 runs (95 atoms): 98 to 130 s each on 16 vCPUs (AMD EPYC, Intel Xeon).", "rev-vdW-DF2 single point on a slab in our DFT code, with a search for lower electronic states, 4 runs (95 to 106 atoms): 45 to 353 s each on 16 vCPUs (AMD EPYC).", "a search for a fragment's poses with the learned potential PET-MAD (98 atoms): 1,390 s on 16 vCPUs (AMD EPYC).", "a search for a step's saddles with the learned potential PET-MAD, 2 runs (98 to 106 atoms): 748 to 1,318 s each on 16 vCPUs (AMD EPYC).", "a search for a fragment's poses among spectators with the learned potential PET-MAD (106 atoms): 1,109 s on 16 vCPUs (AMD EPYC).", "rev-vdW-DF2 search for a saddle and its ends in our DFT code, with the learned potential PET-MAD choosing the steps (106 atoms): 1,030 s on 16 vCPUs (AMD EPYC).", "r²SCAN+rVV10 single point on a slab in our DFT code, with a search for lower electronic states, 2 runs (95 to 106 atoms): 211 to 331 s each on 16 vCPUs (AMD EPYC, Intel Xeon).", "optB88-vdW single point on a slab in our DFT code, with a search for lower electronic states, 2 runs (95 to 106 atoms): 77 to 87 s each on 16 vCPUs (AMD EPYC).", "RPBE single point on a slab in our DFT code, with a search for lower electronic states, 2 runs (95 to 106 atoms): 44 to 89 s each on 16 vCPUs (AMD EPYC, Intel Xeon).", "rev-vdW-DF2 force constants of an adsorbate by finite differences in our DFT code, 2 runs (106 atoms): 535 to 606 s each on 16 vCPUs (AMD EPYC)."]}